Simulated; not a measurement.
{"material": "amorphous Sn₀.₆La₀.₄O₁.₈ on 4H-SiC", "family": "amorphous insulators on GaN and silicon carbide", "design": {"channel": "4H-SiC", "host": "Sn", "guest": "La", "share": 0.4, "nitrogen": 0}, "what": "one cell of amorphous Sn₀.₆La₀.₄O₁.₈", "formula": "La14Sn21O63", "method": "Quenched from the melt with the learned potential PET-MAD, which also gave the vibrations, and relaxed with its cell in r²SCAN (our DFT code). The gap with vibrations is from one snapshot, so its difference from the gap at rest is noisy. A gap is at Γ. It passes over one filled level for every 20 anions, and up to as many empty ones that are spread over fewer than ten atoms. The optical permittivity is from r²SCAN in VASP.", "check_against_measurements": {"summary": "Barriers for holes were compared with 18 photoemission values from three groups, mostly of simple oxides on GaN. A change of insulator within one group's values was 0.63 eV off, against 1.03 eV for predicting no change, but among the metal oxides alone it was hardly better than predicting no change. Barriers for electrons failed the same check (1.6 eV off, no better than no change), and oxynitrides, the interface's own dipole and the other properties are unchecked.", "properties": {"barrier for holes": {"bar": "missed, with an error in a change of 0.63 eV, where 0.5 was allowed and predicting no change gives 1.03", "least_change_taken_as_resolved": "0.65 eV"}}, "failed": {"barrier for electrons": "an error in a change of 1.63 eV, against a bar of 0.50 and 1.60 for predicting no change"}}, "known_limit": "Against 12 measured cases on GaN and SiC, ten of this method's conduction edges were within about 0.8 eV, as often high as low. MgO's was about 3 eV too low, and that of an oxide of Al and Ti 1.5 eV too high. So a change in the barrier for electrons between insulators was no better than predicting none.", "caveats": ["By our own rule, a cell is partly crystallised if its cations' strongest Bragg peak is over half a perfect crystal's. Glassy ones have 0.15 to 0.4 of it, and some lie between.", "The hybrid's gaps of these glasses can miss those of real films by about 2 eV either way. Silica's is 9.9 eV against a measured 8.9 (Afanas'ev and Stesmans, 2000), and MgO's barriers on GaN are 2.3 eV for holes and 0.1 for electrons, against a measured 1.2 and 2.8 (Supardan and colleagues, 2019)."], "quench_ps": 13.8, "partly_crystallised": false, "density_g_cm3": 6.164, "optical_permittivity_zz": 3.921, "gap_ev": {"r2scan": 2.499, "hse06": 3.502, "dielectric_dependent_pbe0": 4.286, "dielectric_dependent_pbe0_with_vibrations": 3.963}, "cations": {"La": {"anions_around": 7.286, "median_bond_angstrom": 2.513}, "Sn": {"anions_around": 5.619, "median_bond_angstrom": 2.066}}, "largest_force_left_ev_angstrom": 0.051, "structure_from_learned_potential": {"lattice_angstrom": [[11.356, 0.0, 0.0], [0.0, 11.356, 0.0], [0.0, 0.0, 11.356]], "sites_fractional": [["La", 0.3403, 0.3241, 0.0596], ["O", 0.9419, 0.2396, 0.5019], ["O", 0.0477, 0.8125, 0.1655], ["O", 0.0301, 0.3902, 0.9101], ["La", 0.6016, 0.8657, 0.3448], ["Sn", 0.009, 0.3805, 0.5836], ["Sn", 0.4214, 0.1187, 0.455], ["Sn", 0.1511, 0.6601, 0.1685], ["O", 0.8484, 0.7139, 0.6746], ["O", 0.3147, 0.5706, 0.4948], ["O", 0.4902, 0.7522, 0.9794], ["Sn", 0.2632, 0.8889, 0.4337], ["O", 0.5941, 0.0636, 0.457], ["O", 0.2444, 0.219, 0.9198], ["O", 0.3035, 0.6303, 0.8073], ["Sn", 0.3801, 0.6343, 0.3412], ["Sn", 0.7246, 0.5946, 0.6853], ["O", 0.5339, 0.243, 0.0676], ["La", 0.7801, 0.1844, 0.4018], ["Sn", 0.1308, 0.5387, 0.8568], ["O", 0.2186, 0.8115, 0.5939], ["O", 0.6506, 0.283, 0.5729], ["O", 0.8823, 0.4347, 0.7005], ["O", 0.4762, 0.7358, 0.2324], ["Sn", 0.9524, 0.8825, 0.3069], ["La", 0.8247, 0.5909, 0.3634], ["O", 0.9748, 0.9029, 0.6481], ["O", 0.7828, 0.0815, 0.9903], ["Sn", 0.0898, 0.2119, 0.8456], ["La", 0.3985, 0.8862, 0.1206], ["La", 0.8486, 0.9804, 0.8188], ["O", 0.8131, 0.7839, 0.2365], ["O", 0.7296, 0.835, 0.9217], ["O", 0.9371, 0.7588, 0.4385], ["La", 0.6389, 0.4107, 0.1443], ["La", 0.064, 0.0764, 0.5705], ["O", 0.5179, 0.5177, 0.3307], ["Sn", 0.8175, 0.3249, 0.8205], ["O", 0.4075, 0.3152, 0.7944], ["O", 0.1446, 0.0495, 0.7752], ["La", 0.0556, 0.6798, 0.5921], ["O", 0.2465, 0.4887, 0.9785], ["O", 0.0328, 0.534, 0.239], ["O", 0.3984, 0.8749, 0.7773], ["O", 0.5137, 0.0078, 0.947], ["Sn", 0.6237, 0.095, 0.063], ["Sn", 0.6378, 0.0992, 0.6358], ["O", 0.7375, 0.1879, 0.1922], ["O", 0.1232, 0.2652, 0.6754], ["O", 0.82, 0.3335, 0.9998], ["O", 0.9657, 0.5191, 0.4843], ["O", 0.9902, 0.8863, 0.9424], ["Sn", 0.3821, 0.6131, 0.9675], ["O", 0.42, 0.7921, 0.4543], ["Sn", 0.5783, 0.4137, 0.4597], ["La", 0.3648, 0.0936, 0.8131], ["O", 0.1485, 0.3596, 0.4589], ["O", 0.8362, 0.9743, 0.4013], ["O", 0.6455, 0.9517, 0.7317], ["O", 0.9219, 0.1878, 0.7892], ["O", 0.9598, 0.0301, 0.1892], ["O", 0.7022, 0.5327, 0.5246], ["O", 0.0652, 0.689, 0.8018], ["O", 0.2374, 0.7517, 0.3065], ["O", 0.803, 0.0517, 0.6064], ["Sn", 0.5616, 0.3447, 0.7289], ["O", 0.6897, 0.7789, 0.501], ["La", 0.2995, 0.3892, 0.5989], ["La", 0.1846, 0.848, 0.8201], ["O", 0.2367, 0.9683, 0.0109], ["La", 0.8544, 0.7428, 0.0431], ["O", 0.8071, 0.543, 0.1274], ["Sn", 0.8868, 0.1793, 0.1004], ["O", 0.3785, 0.9932, 0.3295], ["O", 0.6822, 0.4562, 0.8026], ["O", 0.6721, 0.2145, 0.7909], ["Sn", 0.1408, 0.3986, 0.2922], ["O", 0.4841, 0.4934, 0.0408], ["O", 0.0344, 0.6012, 0.0218], ["Sn", 0.5654, 0.8478, 0.8514], ["O", 0.9699, 0.3167, 0.188], ["O", 0.2234, 0.2757, 0.2125], ["O", 0.262, 0.7225, 0.0472], ["O", 0.7077, 0.3786, 0.3417], ["O", 0.4673, 0.1405, 0.6392], ["O", 0.0274, 0.1383, 0.0003], ["O", 0.2646, 0.5298, 0.2356], ["La", 0.4136, 0.7019, 0.6367], ["O", 0.5849, 0.9739, 0.1765], ["O", 0.0971, 0.9487, 0.3945], ["Sn", 0.8288, 0.865, 0.5539], ["O", 0.4976, 0.4682, 0.6158], ["O", 0.1306, 0.493, 0.6808], ["Sn", 0.951, 0.4516, 0.0744], ["O", 0.4311, 0.2934, 0.4372], ["O", 0.2742, 0.0529, 0.5294], ["Sn", 0.0752, 0.9758, 0.0657], ["O", 0.5905, 0.6911, 0.7494]]}, "structure_after_r2scan": {"lattice_angstrom": [[11.518, 0.09, -0.007], [0.09, 11.127, -0.133], [-0.007, -0.133, 11.447]], "sites_fractional": [["La", 0.3404, 0.3225, 0.0584], ["O", 0.9385, 0.2385, 0.505], ["O", 0.0555, 0.8157, 0.1639], ["O", 0.0265, 0.3907, 0.9061], ["La", 0.591, 0.8594, 0.3442], ["Sn", 0.0073, 0.3816, 0.5839], ["Sn", 0.424, 0.1169, 0.4567], ["Sn", 0.1524, 0.6571, 0.1692], ["O", 0.8447, 0.7234, 0.6709], ["O", 0.3114, 0.5632, 0.493], ["O", 0.4851, 0.7498, 0.9755], ["Sn", 0.2662, 0.8872, 0.4347], ["O", 0.5928, 0.0567, 0.4621], ["O", 0.2419, 0.2226, 0.9143], ["O", 0.3008, 0.6282, 0.8079], ["Sn", 0.3751, 0.6277, 0.3407], ["Sn", 0.7301, 0.596, 0.6861], ["O", 0.5342, 0.2433, 0.0816], ["La", 0.779, 0.1858, 0.4037], ["Sn", 0.1278, 0.5371, 0.8561], ["O", 0.2195, 0.8128, 0.5922], ["O", 0.6517, 0.2832, 0.575], ["O", 0.8798, 0.4388, 0.7017], ["O", 0.4649, 0.7331, 0.2312], ["Sn", 0.9639, 0.8875, 0.3048], ["La", 0.8241, 0.598, 0.3665], ["O", 0.9789, 0.903, 0.6458], ["O", 0.7801, 0.0786, 0.9899], ["Sn", 0.0877, 0.211, 0.844], ["La", 0.3966, 0.8899, 0.1182], ["La", 0.8442, 0.9726, 0.8148], ["O", 0.8233, 0.7936, 0.2365], ["O", 0.7259, 0.8292, 0.9201], ["O", 0.9506, 0.7614, 0.4327], ["La", 0.6353, 0.4152, 0.1505], ["La", 0.0658, 0.0742, 0.5684], ["O", 0.5167, 0.5169, 0.335], ["Sn", 0.8182, 0.3259, 0.8192], ["O", 0.4173, 0.3187, 0.8144], ["O", 0.1494, 0.0481, 0.7723], ["La", 0.0592, 0.6822, 0.5898], ["O", 0.2424, 0.4876, 0.9765], ["O", 0.0355, 0.5355, 0.239], ["O", 0.3976, 0.8745, 0.7784], ["O", 0.5107, 0.0081, 0.9549], ["Sn", 0.6255, 0.0927, 0.0685], ["Sn", 0.635, 0.1009, 0.638], ["O", 0.7405, 0.1884, 0.1928], ["O", 0.1198, 0.2642, 0.6742], ["O", 0.8213, 0.3358, 0.9978], ["O", 0.9603, 0.5207, 0.4877], ["O", 0.9884, 0.8875, 0.9427], ["Sn", 0.378, 0.6098, 0.967], ["O", 0.42, 0.7853, 0.4574], ["Sn", 0.5775, 0.414, 0.464], ["La", 0.3674, 0.095, 0.8101], ["O", 0.1437, 0.3559, 0.4532], ["O", 0.8623, 0.9875, 0.4089], ["O", 0.6351, 0.9588, 0.7393], ["O", 0.9217, 0.1839, 0.7874], ["O", 0.9617, 0.0341, 0.1869], ["O", 0.6953, 0.5366, 0.5277], ["O", 0.0627, 0.6892, 0.8004], ["O", 0.232, 0.7436, 0.3144], ["O", 0.796, 0.0434, 0.6105], ["Sn", 0.5605, 0.3495, 0.7349], ["O", 0.7119, 0.7742, 0.4734], ["La", 0.2951, 0.3831, 0.5913], ["La", 0.1851, 0.8474, 0.8218], ["O", 0.235, 0.969, 0.0103], ["La", 0.8546, 0.7485, 0.0469], ["O", 0.8068, 0.5463, 0.1321], ["Sn", 0.8851, 0.1794, 0.0974], ["O", 0.3826, 0.9878, 0.332], ["O", 0.6835, 0.4626, 0.8037], ["O", 0.6747, 0.2177, 0.7901], ["Sn", 0.1376, 0.3909, 0.2865], ["O", 0.4788, 0.4921, 0.0447], ["O", 0.0329, 0.6023, 0.0223], ["Sn", 0.563, 0.8465, 0.8529], ["O", 0.9715, 0.3178, 0.1844], ["O", 0.2217, 0.2653, 0.2055], ["O", 0.2626, 0.7213, 0.0527], ["O", 0.706, 0.3808, 0.3448], ["O", 0.4665, 0.1528, 0.6393], ["O", 0.0257, 0.1404, 0.9974], ["O", 0.2639, 0.52, 0.2325], ["La", 0.4105, 0.6958, 0.6395], ["O", 0.5862, 0.9709, 0.1798], ["O", 0.108, 0.9552, 0.3885], ["Sn", 0.837, 0.8675, 0.545], ["O", 0.4903, 0.4644, 0.619], ["O", 0.1299, 0.4925, 0.6786], ["Sn", 0.9489, 0.454, 0.0742], ["O", 0.4343, 0.2923, 0.4325], ["O", 0.2798, 0.0553, 0.5309], ["Sn", 0.0757, 0.9781, 0.0638], ["O", 0.5912, 0.695, 0.7402]]}, "run_times": ["r²SCAN and HSE06 on the channel's crystal in our DFT code (8 atoms): 8 s on 16 vCPUs (Intel Xeon).", "melt, quench and vibrations of the glass with PET-MAD, 6 runs (98 atoms): 1,470 to 5,160 s each on 4 vCPUs (AMD EPYC).", "r²SCAN relaxation of the glass in our DFT code, 6 runs (98 atoms): 181 to 805 s each on 16 vCPUs (AMD EPYC, Intel Xeon).", "levels of the glass in our DFT code, once with HSE06 and twice with dielectric-dependent PBE0, 6 runs (98 atoms): 335 to 535 s each on 16 vCPUs (AMD EPYC, Intel Xeon).", "melt and quench of the insulator on the channel with PET-MAD, 10 runs (278 atoms): 742 to 1,832 s each on 16 vCPUs (AMD EPYC, Intel Xeon).", "r²SCAN relaxation of the stack in our DFT code, 10 runs (374 atoms): 256 to 537 s each on 16 vCPUs (Intel Xeon)."]}